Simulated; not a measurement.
{"material": "amorphous In₂O₃", "defect": "Hf in place of In", "method": "These results are calculated by density functional theory, in the hybrid HSE06 unless a key names another functional. The film is modelled by 6 periodic cells, with no surface, which were chosen from 8 for a low energy and a wide gap. First the learned potential PET-MAD-S 1.6 quenched them from the melt at about 60 K/ps, with springs to keep hot anions from pairing. r²SCAN then aged each by keeping whichever of over 100 local disturbances lowered it, and r²SCAN+rVV10 relaxed it to zero stress. Plain r²SCAN then relaxed its atoms once more. Each site is a random In atom of a cell. The film only relaxes about the defect, and isn't melted or annealed with it, so an impurity that was there during growth may be bonded otherwise. Our plane-wave PAW DFT code relaxed each charge at fixed volume and spin, first in r²SCAN (500 eV) from distorted starts and from the neighbouring charges' structures, and then in HSE06 (450 eV) from the best of those, at the k-point (¼, ¼, ¼), with Γ too for the band edges. Spin–orbit coupling and zero-point motion are left out. Charged cells have Kumagai and Oba's correction, and vertical levels that of Gake et al., both in our own code, with the film's dielectric constants from perturbation theory in r²SCAN, at Γ in one to three of its cells.", "known_error": "In our tests, mostly on vacancies, H and main-group guests in oxides and nitrides, a site's thermodynamic level in HSE06 moved by 0.05 eV in VASP at the same structures (root mean square), by 0.2 in a cell four times as large, and by 0.2 with 60% more starts, which moved a mean of six sites by 0.1. Most hardly moved, and a few by 1 eV or more. Those starts moved HSE06's vertical levels by 0.4 eV, and formation energies in both HSE06 and r²SCAN by 0.2, apart from two sites in Si₃N₄. Where we compared them, HSE06's gaps of such cells lay from about 1.5 eV under measured ones (SiO₂ and AlN) to about 1 over (Nb₂O₅), so whether a level near an edge is in a real film's gap isn't settled.", "check_against_measurements": "In HSE06, eleven vertical levels in amorphous oxides were 0.9 eV from measured absorption, photoemission and detrapping energies (root mean square), which misses our bar of 0.6, though an absorption also has the attraction that these leave out. The error in a change was 1.2 eV, against 2.1 for predicting none. HSE06's thermodynamic levels in two silicate glasses failed against redox potentials in melts: under 80% of pairs were in order, and changes were worse than predicting none. A melt compensates each charge and these cells don't, and the errors follow the defect's charge, by about 1 eV for each unit.", "definitions": "A level is the Fermi level at which two relaxed charges are equal in energy, whatever barrier lies between them. A vertical level keeps the atoms of its first charge, and has no attraction between electron and hole. Each method's edges are its own highest filled and lowest empty levels of the same cell with nothing added. They can be tail states, and they and the film's own traps can lie on the miscoordinated atoms that a fast quench leaves. U is the level at which a charge gains an electron less that at which it loses one. It is given only at sites where every carrier is on or beside the defect, and the spin on the Hf changes in both steps with no bond between anions made or broken, so its mean needn't be the difference of the mean levels. A carrier counts as spread if under about half of it lies in a sphere of 15 atoms' volume. So small a cell can't hold a shallow, hydrogen-like state. A state with no unpaired electron is spin-restricted. Each method has its own state of each charge, which is the lowest that it found, except that one with a spread carrier has to be 0.7 eV lower to count, and one with a carrier trapped elsewhere 0.5 eV. Charges that weren't tried can be lower, as the film itself can trap further carriers. A bond is any contact within 0.45 Å of the covalent radii's sum that no third atom bridges at over 80°. Formation energies have the Fermi level at the method's own valence edge, and exchange atoms with hcp Hf and tetragonal In. They leave out what the glass itself gained, where undoing the defect shows a gain. If the Hf held all the change, its formal valence would be the charge plus 3. An atom's spin or share is that in its Voronoi cell.", "charges_tried": ["+1", "0", "−1"], "site": "4 of 6", "place_angstrom": [7.04, 4.01, 0.15], "bonds_of_the_In_that_was_there_in_r2scan": "O at 2.11, O at 2.14, O at 2.14, O at 2.18, O at 2.19, O at 2.27 Å", "the_host_cells_atoms_by_number_of_bonds_in_r2scan": {"In": {"5": 16, "6": 25, "7": 1}, "O": {"3": 15, "4": 48}}, "structure_before_relaxing_made_from_the_r2scan_host": {"lattice_angstrom": [[11.065, -0.025, -0.082], [-0.024, 11.405, -0.085], [-0.082, -0.088, 11.053]], "positions_angstrom": {"In1": [8.84, 1.53, 5.08], "In2": [5.05, 3.74, 8.71], "In3": [10.46, 8.5, 9.75], "In4": [0.55, 2.25, 2.66], "In5": [8.77, 4.31, 2.78], "In6": [9.03, 1.55, -0.04], "In7": [5.13, 9.48, 7.34], "In8": [0.95, 8.67, 1.76], "In9": [2.78, 7.56, 5.02], "In10": [10.3, 5.1, -0.12], "In11": [3.5, 0.3, 2.47], "In12": [4.04, 6.33, 2.35], "In13": [6.45, 11.08, 4.79], "In14": [0.79, 10.84, 4.86], "In15": [10.57, 0.5, 8.07], "In16": [8.68, 9.42, 6.64], "In17": [0.68, 5.56, 2.95], "In18": [6.05, 3.69, 5.42], "In19": [9.14, 5.66, 5.47], "In20": [1.12, 0.3, 11.08], "In21": [3.44, 1.23, 5.98], "In22": [7.94, 6.73, 8.48], "In23": [7.13, 9.77, 10.16], "In24": [9.36, 10.49, 2.14], "In25": [3.61, 3.4, 1.03], "In26": [8.83, 3.24, 8.22], "In27": [1.51, 9.59, 7.67], "In28": [0.26, 3.2, 5.63], "In29": [6.09, 9.17, 1.9], "In30": [4.16, 6.69, 7.74], "In31": [2.34, 1.89, 8.66], "In32": [6.37, 7.32, 4.93], "In33": [6.74, 1.19, 2.37], "In34": [3.03, 4.42, 5.59], "In35": [4.85, 0.81, 10.42], "In36": [8.91, 7.4, 1.44], "In37": [6.61, 1.07, 7.85], "In38": [2.28, 6.29, -0.33], "In39": [5.52, 6.6, 10.56], "In40": [0.46, 5.95, 7.73], "In41": [3.27, 9.35, 10.58], "O42": [2.46, 5.11, 1.43], "O43": [6.79, 9.26, 5.71], "O44": [5.92, 10.83, 8.83], "O45": [1.77, 0.32, 7.19], "O46": [2.2, 1.81, 1.49], "O47": [1.46, 8.16, 10.7], "O48": [3.85, 5.66, 9.51], "O49": [8.24, 0.14, 3.56], "O50": [5.25, 4.88, 1.05], "O51": [11.07, 9.81, 3.15], "O52": [3.38, 8.84, 8.47], "O53": [11.06, 6.64, 1.18], "O54": [1.44, 3.82, 3.94], "O55": [8.21, 5.45, 1.16], "O56": [10.47, 10.43, 6.42], "O57": [7.01, 3.02, 7.22], "O58": [8.24, 7.32, 6.39], "O59": [6.63, 5.13, 9.47], "O60": [3.58, 2.87, 10.08], "O61": [9.71, 6.15, 3.46], "O62": [7.8, 11.31, 0.62], "O63": [2.48, 11.9, 4.15], "O64": [3.86, 5.81, 4.33], "O65": [0.76, 5.15, 9.63], "O66": [1.99, 7.34, 3.07], "O67": [10.56, 0.79, 1.21], "O68": [7.02, 8.07, 0.27], "O69": [0.31, 10.41, 9.38], "O70": [11.19, 5.28, 5.73], "O71": [10.65, 3.9, 1.74], "O72": [10.04, 2.18, 6.87], "O73": [2.97, 0.06, 9.98], "O74": [0.15, 7.96, 7.95], "O75": [4.93, 11.21, 6.18], "O76": [8.68, 1.02, 8.98], "O77": [7.92, 2.69, 1.58], "O78": [5.33, 7.76, 3.17], "O79": [5.12, 10.16, 11.28], "O80": [4.01, 7.57, 0.57], "O81": [4.88, 1.68, 1.44], "O82": [0.49, 1.75, 9.63], "O83": [9.27, 5.19, 7.66], "O84": [5.41, 10.93, 2.96], "O85": [4.22, 2.85, 4.88], "O86": [8.98, 3.46, 10.27], "O87": [7.91, 0.17, 6.43], "O88": [4.85, 4.81, 6.9], "O89": [4.44, 1.85, 7.85], "O90": [9.27, 6.75, 10.09], "O91": [8.03, 8.84, 2.69], "O92": [10.06, 9.13, 0.68], "O93": [2.37, 6.24, 6.73], "O94": [9.25, 3.55, 4.64], "O95": [10.9, 1.33, 4.36], "O96": [4.63, 7.86, 6.05], "O97": [5.95, 7.7, 8.6], "O98": [6.3, 2.27, 9.95], "O99": [6.77, 1.96, 4.41], "O100": [7.1, 5.35, 4.65], "O101": [8.53, 9.07, 8.74], "O102": [2.01, 3.03, 6.82], "O103": [2.29, 10.34, 1.26], "O104": [1.96, 9.29, 5.66], "Hf105": [7.04, 4.01, 0.15]}}, "gap_in_hse06_ev": 2.11, "gap_in_r2scan_ev": 1.12, "levels": [{"charges": "+1/0", "above_valence_edge_in_hse06_ev": null, "below_conduction_edge_in_hse06_ev": null, "notes_on_hse06": ["Here there is no value, as a carrier is spread over the cell at charge 0."]}, {"charges": "0/−1", "above_valence_edge_in_hse06_ev": null, "below_conduction_edge_in_hse06_ev": null, "notes_on_hse06": ["Here there is no value, as a carrier is spread over the cell at charge 0 and −1."]}], "states_in_hse06": [{"charge": "+1", "unpaired_electrons": 0, "lowest_of_the_charges_tried_at_fermi_levels": "throughout the gap", "formation_energy_in_r2scan_ev": -6.97, "correction_included_in_hse06_ev": 0.23, "bonds_of_the_added_Hf": "O at 2.03, O at 2.04, O at 2.04, O at 2.07, O at 2.11, O at 2.28 Å", "unpaired_electrons_tried_in_either_method": [0], "starts": {"HSE06": 1, "r²SCAN": 6}, "largest_force_ev_per_angstrom": 0.023, "relaxed_positions_of_atoms_that_moved_over_0.15_angstrom": {"In23": [7.25, 9.9, 10.15], "In37": [6.51, 1.02, 7.69], "In39": [5.52, 6.81, 10.39], "O50": [5.25, 4.71, 1.17], "O55": [8.07, 5.5, 1.21], "O59": [6.62, 5.17, 9.62], "O97": [6.0, 7.66, 8.46], "O98": [6.22, 2.41, 10.14], "Hf105": [6.94, 4.1, 0.23]}}, {"charge": "0", "unpaired_electrons": 1, "carriers": "some spread over the cell", "bonds_of_the_added_Hf": "O at 2.03, O at 2.04, O at 2.04, O at 2.07, O at 2.11, O at 2.28 Å", "atoms_with_most_spin": [{"atom": "In23", "spin": 0.02, "from_the_added_atom_angstrom": 5.6, "bonds": "O at 2.08, O at 2.10, O at 2.12, O at 2.13, O at 2.41 Å"}], "unpaired_electrons_tried_in_either_method": [1], "starts": {"HSE06": 2, "r²SCAN": 7}, "largest_force_ev_per_angstrom": 0.019, "relaxed_positions_of_atoms_that_moved_over_0.15_angstrom": {"In23": [7.25, 9.9, 10.15], "In37": [6.51, 1.03, 7.7], "In39": [5.53, 6.82, 10.4], "O50": [5.25, 4.72, 1.16], "O55": [8.06, 5.5, 1.21], "O60": [3.47, 2.98, 10.05], "O98": [6.21, 2.42, 10.13], "Hf105": [6.94, 4.11, 0.23]}}, {"charge": "−1", "unpaired_electrons": 0, "carriers": "some spread over the cell", "bonds_of_the_added_Hf": "O at 2.03, O at 2.04, O at 2.04, O at 2.07, O at 2.11, O at 2.28 Å", "unpaired_electrons_tried_in_either_method": [0, 2], "starts": {"HSE06": 2, "r²SCAN": 10}, "largest_force_ev_per_angstrom": 0.018, "relaxed_positions_of_atoms_that_moved_over_0.15_angstrom": {"In23": [7.25, 9.9, 10.16], "In37": [6.51, 1.03, 7.71], "In39": [5.53, 6.81, 10.4], "O50": [5.25, 4.72, 1.15], "O55": [8.06, 5.51, 1.21], "O60": [3.46, 2.99, 10.06], "O98": [6.21, 2.43, 10.13], "Hf105": [6.94, 4.11, 0.23]}}]}